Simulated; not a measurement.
{"material": "Pm-3m YZn(110) on P4/mmm TaRu(101)", "family": "joints between two conductors", "design": {"substrate": "TaRu", "film": "YZn", "fit": 1}, "method": "One abrupt interface between two stoichiometric slabs in vacuum, at 0 K, with the film strained to the substrate. Each crystal was relaxed beforehand in r²SCAN+rVV10 in VASP. The learned potential PET-MAD ranked its faces and endings, and with D3 chose the arrangement, and but for a ferromagnet set the film's thinning and inner displacements and each slab's far face, which DFT holds as they are. r²SCAN+rVV10 in our DFT code (PAW, 480 eV, dipole correction) relaxed up to 6 Å on each side of the interface, and the same atoms of each slab alone, for up to three pairs of endings. The values are those of the pair with the highest work of separation less what its two cuts cost in the potential.", "check_against_measurements": {"summary": "The works were compared with published values for 30 pairs. The 6 pairs of solid elements, whose values rest on estimated surface energies, were 0.27 J/m² off (root mean square), but the 24 of a metal on a carbide, nitride or boride, mostly measured as liquid drops and then raised by 28% (the median by which the solid metals' calculated surface energies exceed their liquids' measured surface tensions), were 1.3 J/m² too high on average, and their differences hardly beat predicting none (1.15 against 1.26 J/m²). The work functions of 41 faces, nearly all of elements, were 0.31 eV off, and 0.11 eV too low on average. Works between other compounds, and the distance, are unchecked. About a fifth of the library was added after this comparison: most of its magnets, ordered alloys and semimetals, every crystal of over 24 atoms, and those with Pr, Nd or a noble gas.", "properties": {"work of separation": {"bar": "missed, with an error in a change of 1.18 J/m², against a bar of 0.45 and 1.44 for predicting no change", "least_change_taken_as_resolved": "1.45 J/m²"}, "contact potential": {"bar": "missed, with an error in a change of 0.41 eV, against a bar of 0.30 and 0.82 for predicting no change", "least_change_taken_as_resolved": "0.45 eV"}}}, "warnings": ["Nothing tests whether the two crystals would react, or whether this interface could be grown. Other faces, endings or oxygen contents can give very different values."], "substrate": {"formula": "TaRu", "space_group": "P4/mmm", "lattice_lengths_A": [3.042, 3.042, 3.378], "face": "(101)", "cells_in_the_ending": 1, "outer_planes_before_relaxing": "TaRu, TaRu at 2.3 Å", "bare_work_function_eV": 4.7}, "film": {"formula": "YZn", "space_group": "Pm-3m", "lattice_lengths_A": [3.553, 3.553, 3.553], "face": "(110)", "cells_in_the_ending": 1, "outer_planes_before_relaxing": "YZn, YZn at 2.5 Å", "bare_work_function_eV": 3.7}, "fit": "3 cells of YZn(110) on 4 of TaRu(101), with [1-11] along [010], in 55.3 Å² and 78 atoms; the film is strained by +4.5% and −1.1% in the plane and −1.3% along its normal", "values": {"work_of_separation_J_per_m2": 3.29, "shortest_distance_across_A": 2.72, "contact_potential_eV": -1.0}, "standard_errors": {}, "definitions": {"work_of_separation_J_per_m2": "The energy to part the interface into two relaxed slabs, with the film still strained.", "shortest_distance_across_A": "The shortest distance between an atom of the substrate and one of the film.", "contact_potential_eV": "The film's work function less the substrate's, on the bare faces that join."}, "search": ["the learned potential PET-MAD, with D3's dispersion, relaxed 32 placings, and has a work of separation of 3.53 J/m² for this one", "TaRu ends, before relaxing and in one cell of its face, in TaRu, TaRu at 2.3 Å", "YZn ends, before relaxing and in one cell of its face, in YZn, YZn at 2.5 Å"], "other_endings": [], "bonding": "shortest distance across 2.72 Å (Zn–Ru, the film's atom first); contacts within 1.17 times their covalent radii and 0.7 Å of both atoms' shortest: Zn–Ru 5.4 per nm² at 2.72–2.78 Å, Zn–Ta 10.8 per nm² at 2.75–3.04 Å, Y–Ru 7.2 per nm² at 2.90–3.15 Å, Y–Ta 9.0 per nm² at 3.06–3.32 Å", "structure": {"cell_A": [[6.084, 0.0, 0.0], [0.0, 9.092, 0.0], [0.0, 0.0, 38.4]], "symbols": "Ta Ru Ta Ru Ta Ru Ta Ru Ta Ru Ta Ru Ta Ru Ta Ru Ta Ru Ta Ru Ta Ru Ta Ru Ta Ru Ta Ru Ta Ru Ta Ru Ta Ru Ta Ru Ta Ru Ta Ru Ta Ru Ta Ru Ta Ru Ta Ru Y Zn Y Zn Y Zn Y Zn Y Zn Y Zn Y Zn Y Zn Y Zn Y Zn Y Zn Y Zn Y Zn Y Zn Y Zn", "substrate_atoms": 48, "positions_from_the_learned_potential_A": [[0.0, 3.04, 7.39], [1.52, 0.77, 7.6], [0.0, 0.76, 9.64], [1.52, 3.04, 9.65], [0.0, 2.99, 11.92], [1.52, 0.71, 11.92], [6.08, 0.67, 14.15], [1.52, 2.96, 14.15], [0.0, 2.95, 16.39], [1.5, 0.67, 16.39], [6.01, 0.71, 18.74], [1.53, 2.91, 18.5], [0.0, 7.58, 7.39], [1.52, 5.32, 7.6], [0.0, 5.31, 9.64], [1.52, 7.59, 9.65], [0.0, 7.53, 11.92], [1.52, 5.26, 11.92], [0.01, 5.24, 14.15], [1.52, 7.49, 14.18], [0.0, 7.49, 16.46], [1.52, 5.21, 16.42], [0.09, 5.17, 18.79], [1.51, 7.5, 18.58], [3.04, 3.04, 7.39], [4.57, 0.77, 7.6], [3.04, 0.76, 9.64], [4.56, 3.04, 9.65], [3.04, 2.99, 11.92], [4.56, 0.71, 11.92], [3.04, 0.67, 14.15], [4.56, 2.95, 14.15], [3.04, 2.95, 16.38], [4.56, 0.69, 16.41], [3.0, 0.66, 18.68], [4.56, 2.98, 18.48], [3.04, 7.58, 7.39], [4.57, 5.32, 7.6], [3.04, 5.31, 9.64], [4.56, 7.59, 9.65], [3.04, 7.53, 11.92], [4.56, 5.26, 11.92], [3.05, 5.24, 14.15], [4.56, 7.5, 14.18], [3.04, 7.49, 16.44], [4.58, 5.23, 16.4], [3.1, 5.26, 18.68], [4.57, 7.5, 18.55], [3.06, 3.05, 31.01], [0.02, 3.05, 30.96], [5.09, 1.54, 28.56], [4.08, 4.57, 28.61], [3.06, 3.06, 26.11], [0.02, 3.06, 26.11], [5.11, 1.51, 23.56], [4.04, 4.49, 23.7], [3.07, 3.04, 21.04], [0.02, 2.94, 20.77], [5.09, 6.08, 31.01], [2.05, 6.08, 30.96], [1.04, 4.57, 28.56], [0.02, 7.6, 28.61], [5.09, 6.09, 26.11], [2.05, 6.09, 26.11], [0.98, 4.58, 23.53], [0.02, 7.6, 23.71], [4.77, 6.27, 21.28], [1.75, 5.96, 20.98], [1.03, 0.02, 31.01], [4.08, 0.02, 30.96], [3.06, 7.6, 28.56], [2.05, 1.54, 28.61], [1.03, 0.02, 26.11], [4.07, 0.02, 26.11], [3.06, 7.59, 23.76], [2.06, 1.65, 23.7], [1.34, 8.97, 21.31], [4.38, 0.16, 21.0]], "relaxed_positions_A": [[0.0, 3.04, 7.39], [1.52, 0.77, 7.6], [0.0, 0.76, 9.64], [1.52, 3.04, 9.65], [0.0, 2.99, 11.92], [1.52, 0.71, 11.92], [6.08, 0.18, 14.1], [1.52, 2.44, 14.31], [0.0, 2.42, 16.42], [1.5, 0.13, 16.44], [6.0, 0.17, 18.74], [1.51, 2.37, 18.57], [0.0, 7.58, 7.39], [1.52, 5.32, 7.6], [0.0, 5.31, 9.64], [1.52, 7.59, 9.65], [0.0, 7.53, 11.92], [1.52, 5.26, 11.92], [0.01, 4.76, 14.11], [1.52, 6.98, 14.34], [0.0, 6.94, 16.49], [1.52, 4.67, 16.48], [0.09, 4.61, 18.83], [1.52, 7.02, 18.64], [3.04, 3.04, 7.39], [4.57, 0.77, 7.6], [3.04, 0.76, 9.64], [4.56, 3.04, 9.65], [3.04, 2.99, 11.92], [4.56, 0.71, 11.92], [3.03, 0.18, 14.11], [4.56, 2.44, 14.31], [3.04, 2.41, 16.4], [4.56, 0.15, 16.45], [3.0, 0.15, 18.71], [4.55, 2.43, 18.55], [3.04, 7.58, 7.39], [4.57, 5.32, 7.6], [3.04, 5.31, 9.64], [4.56, 7.59, 9.65], [3.04, 7.53, 11.92], [4.56, 5.26, 11.92], [3.05, 4.75, 14.11], [4.57, 6.98, 14.34], [3.04, 6.96, 16.47], [4.58, 4.68, 16.45], [3.1, 4.72, 18.69], [4.56, 6.95, 18.6], [3.05, 2.69, 31.07], [0.01, 2.69, 31.02], [5.08, 1.18, 28.62], [4.06, 4.21, 28.67], [3.04, 2.7, 26.16], [0.0, 2.7, 26.16], [5.11, 1.17, 23.64], [4.01, 4.14, 23.75], [3.05, 2.64, 21.11], [-0.0, 2.38, 20.83], [5.08, 5.72, 31.07], [2.04, 5.72, 31.02], [1.02, 4.21, 28.62], [0.01, 7.24, 28.67], [5.07, 5.73, 26.16], [2.03, 5.73, 26.16], [0.94, 4.21, 23.54], [-0.02, 7.26, 23.75], [4.76, 5.91, 21.3], [1.76, 5.56, 20.98], [1.02, -0.34, 31.07], [4.06, -0.34, 31.02], [3.05, 7.24, 28.62], [2.04, 1.18, 28.67], [1.02, -0.33, 26.16], [4.06, -0.33, 26.16], [3.03, 7.25, 23.84], [2.04, 1.28, 23.76], [1.34, 8.59, 21.36], [4.39, -0.18, 21.06]], "largest_force_eV_per_A": 0.073}, "run_times": ["structure search with the learned potential PET-MAD and D3 (78 atoms): 72 s on 16 vCPUs (AMD EPYC).", "r²SCAN+rVV10 relaxation of a slab in our DFT code, 3 runs (30 to 78 atoms): 26 to 418 s each on 16 vCPUs (AMD EPYC).", "r²SCAN+rVV10 single point of a slab in our DFT code, 3 runs (30 to 78 atoms): 19 to 208 s each on 16 vCPUs (AMD EPYC)."]}